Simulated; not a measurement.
{"formula": "Sr2Fe2OS2F2", "space_group": "I4/mmm", "property": "electric field gradients and quadrupole couplings", "method": {"name": "r²SCAN", "program": "dft", "known_error": "In our tests on 74 crystals, none a known magnet or with a U, 83 quadrupole couplings lay typically 10% from the measured ones, but small ones can be far off, and in four salts with nearly degenerate d orbitals Fe's Mössbauer splittings were mostly 1.6 to 3 times too large."}, "notes": ["The gradients are for atoms at rest. Vzz is the tensor's principal value of largest size. A coupling is the size of eQVzz/h, for the isotope's tabulated quadrupole moment Q (Stone, IAEA, INDC(NDS)-0833, 2021).", "The remaining notes are on the crystal's structure and ground state.", "r²SCAN can choose the wrong magnetic order, or give one to a crystal that really has none."], "caution": "The crystal's structure or ground state is in some doubt; see the notes after the results.", "structure": {"cell": {"a": 4.013, "c": 18.081}, "sites": [["Sr", "4e", 0, 0, 0.1708], ["Fe", "4c", 0, 0.5, 0], ["O", "2a", 0, 0, 0], ["S", "4e", 0, 0, 0.4071], ["F", "4d", 0, 0.5, 0.25]], "relaxed_in": "r²SCAN", "starting_structure": "a measured one from the Crystallography Open Database"}, "values": {"sites": {"Sr": {"Vzz_1e21_V_per_m2": 0.97, "asymmetry": 0.01, "isotope": "87Sr", "quadrupole_coupling_size_MHz": 7.17, "highest_NQR_line_MHz": 1.2}, "Fe": {"Vzz_1e21_V_per_m2": 8.53, "asymmetry": 0.11}, "O": {"Vzz_1e21_V_per_m2": -4.26, "asymmetry": 0.13, "Vzz_axis": "along c", "isotope": "17O", "quadrupole_coupling_size_MHz": 2.64, "highest_NQR_line_MHz": 0.789}, "S": {"Vzz_1e21_V_per_m2": -2.97, "asymmetry": 0.0, "isotope": "33S", "quadrupole_coupling_size_MHz": 4.98, "highest_NQR_line_MHz": 2.49}, "F": {"Vzz_1e21_V_per_m2": 1.04, "asymmetry": 0.0}}}, "ground_state": {"method": "r²SCAN", "program": "dft", "energy_above_hull_meV_per_atom": 23, "magnetic_order": "antiferromagnetic"}, "notes_on_the_results": {"notes": ["By Löwdin's projections, O's p orbital along the axis of Vzz holds 1.78 electrons, and the two across it 1.70 each on average. These counts move charge from anions to cations, so they compare only between sites with like neighbours, and to about 0.03 electron. In our tests an imbalance of under 0.2 electron followed the gradient poorly.", "The gradients are those of the magnetic state, whose order, uneven filling of the orbitals or slight distortion can give a site a gradient or an asymmetry that the structure's symmetry forbids. Where it makes a site's atoms differ, the largest is given. Vzz runs from −2.97 to −1.88 at S. An NQR line leaves out the hyperfine field of that order, which would split it.", "The remaining notes are on the crystal's structure and ground state.", "Without a U, the gap in r²SCAN of a compound with moments on an open d shell can be several times too narrow."]}, "run_times": {"this_property": ["r²SCAN single point with electric field gradients (36 atoms, 75 k-points, spin-polarised): 34 s on 16 vCPUs (AMD EPYC).", "r²SCAN single point (36 atoms, 75 k-points, spin-polarised): 43 s on 16 vCPUs (AMD EPYC).", "Together these used 21 vCPU-minutes."]}}